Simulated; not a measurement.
{"formula": "Cu2ZnSnSe4", "space_group": "I-42m", "property": "relaxed structure and ground state", "method": {"name": "PBE", "program": "dft", "in_general": "The crystal is relaxed with density functional theory in a plane-wave PAW code, using PBE, a GGA functional, with spin. DFT starts from a learned potential's guess (PET-MAD or PET-OMat) where that lies near the starting structure, and from the starting structure too where the guess goes far. A few collinear magnetic orders are tried wherever a moment survives, and the relaxation keeps the starting symmetry unless such an order lowers it. All this is at 0 K, for perfectly ordered crystals, without zero-point energy, spin–orbit coupling, a Hubbard U or long-range dispersion forces."}, "structure": {"cell": {"a": 5.764, "c": 11.52}, "sites": [["Cu", "4d", 0, 0.5, 0.25], ["Zn", "2a", 0, 0, 0], ["Sn", "2b", 0, 0, 0.5], ["Se", "8i", 0.2408, 0.2408, 0.1353]], "relaxed_in": "PBE", "starting_structure": "a calculated one from the Materials Project", "before_relaxation": {"space_group": "I-42m", "cell": {"a": 5.758, "c": 11.521}, "sites": [["Cu", "4d", 0, 0.5, 0.25], ["Zn", "2a", 0, 0, 0], ["Sn", "2b", 0, 0, 0.5], ["Se", "8i", 0.2409, 0.2409, 0.1352]]}}, "values": {"volume_Å3_per_atom": 23.92, "density_g_per_cm3": 5.44, "formation_energy_eV_per_atom": -0.389, "band_gap_eV": 0.0, "magnetic_order": "none"}, "notes_on_the_results": {"notes": ["Relaxed Cu₂ZnSnSe₄: space group I-42m, 8 atoms in the primitive cell, 23.92 Å³ per atom, 5.44 g/cm³", "Neighbours: Cu has 4 Se at 2.43 Å [CuSe₄ tetrahedron, angles 107 to 114°]. Zn has 4 Se at 2.51 Å [ZnSe₄ tetrahedron, angles 103 to 113°]. Sn has 4 Se at 2.63 Å [SnSe₄ tetrahedron]. Se has 2 Cu at 2.43 Å, 1 Zn at 2.51 Å and 1 Sn at 2.63 Å.", "Formation energy: −0.389 eV per atom, from fcc Cu (space group Fm-3m), hcp Zn (space group P6_3/mmc), grey Sn (space group Fd-3m) and trigonal Se (space group P3_121).", "Magnetism: no moments. No lower state came from starting with parallel spins.", "Band gap (PBE): none, as the valence and conduction bands overlap, by at least 0.06 eV. The density of states at the Fermi level, averaged over about 0.1 eV, is 0.04 per eV per atom."], "on_the_method": {"caveats": ["This is the stannite ordering. Neutron studies find the kesterite ordering, with Cu and Zn partly mixed."]}}, "run_times": {"this_calculation": ["PBE single point, 5 runs (8 atoms): from 4 s (200 k-points, light settings) to 41 s (200 k-points, spin-polarised, light settings) on 4 vCPUs, summing to 77 s.", "PBE relaxation (8 atoms, 200 k-points, 5 steps): 72 s on 4 vCPUs (AMD EPYC).", "PBE single point with band energies, 2 runs (8 atoms, 245 k-points): 20 s (bands at 7 k-points) and 23 s (bands at 105 k-points) on 4 vCPUs (AMD EPYC).", "PBE single point with band energies (8 atoms, 245 k-points, bands at 336 k-points): 14 s on 16 vCPUs (AMD EPYC).", "Together these used 17 vCPU-minutes."]}}